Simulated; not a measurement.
{"formula": "RbPbScCl6", "space_group": "P-31c", "property": "refractive index and optical absorption", "method": {"name": "r²SCAN+rVV10 by independent particles, moved to HSE06's gap, without excitons, local fields, phonons or spin–orbit coupling", "program": "dft", "known_error": "In our tests on 54 crystals with direct gaps over 1.2 eV, it missed the refractive index measured below the gap by 3% on average, while Abbe numbers were about a quarter too high, and absorption near the edge was often only half the measured."}, "notes": ["If p, d or f levels of Pb form a band edge, spin–orbit coupling mixes them, which can brighten a weak or forbidden transition, though not one that parity forbids, and can shrink the spread between polarisations.", "The onsets share the error of HSE06's gap. In our tests on ten halides of Tl or Pb, HSE06 without spin–orbit coupling missed the measured gap by 0.3 eV on average, either way.", "In our tests on five halides of Tl or Pb, HSE06's gap with the coupling was 0.4 to 1.0 eV narrower than the measured one.", "Coordinates of k are in the reciprocal axes of the conventional cell.", "The remaining notes are on the crystal's structure and ground state.", "The gap of a halide in r²SCAN+rVV10 is typically 25 to 35% too narrow, by our tests.", "With spin–orbit coupling a gap in r²SCAN+rVV10 is usually too narrow, so it needn't be nearer the real one than the gap without."], "caution": "Some of these results are doubtful; see the notes after them.", "values": {"refractive_index_at_long_wavelengths": 1.76, "electronic_permittivity": 3.11, "refractive_index_at_589_nm": 1.8, "refractive_index_at_589_nm_by_polarisation": {"across c": 1.83, "along c": 1.76}, "birefringence_at_long_wavelengths": 0.062, "birefringence_at_589_nm": 0.072, "abbe_number": 27, "onset_of_direct_absorption_at_1_per_μm_eV": 5.04, "onset_above_band_gap_eV": 0.01, "onset_of_direct_absorption_at_10_per_μm_eV": 5.04, "direct_absorption_at_589_nm_per_μm": 0, "efficiency_of_an_ideal_solar_cell_0.5_μm_thick_by_direct_absorption_percent": 0.0}, "structure": {"cell": {"a": 7.131, "c": 13.092}, "sites": [["Rb", "2b", 0, 0, 0], ["Pb", "2c", "1/3", "2/3", 0.25], ["Sc", "2d", "2/3", "1/3", 0.25], ["Cl", "12i", 0.0404, 0.3928, 0.6383]], "relaxed_in": "r²SCAN+rVV10", "starting_structure": "a calculated one from the Alexandria database"}, "ground_state": {"method": "r²SCAN+rVV10", "program": "dft", "energy_above_hull_meV_per_atom": 46, "magnetic_order": "none"}, "notes_on_the_results": {"notes": ["Every transition is moved up by 0.99 eV, which makes the least direct gap 5.04 eV, as in HSE06. That is also its band gap, to within 0.02 eV.", "The transition across r²SCAN+rVV10's least direct gap, at a point near k = (0.2, 0.2, 0), is weak: its Kane energy 2|p|²/m is 0.98 eV, as a mean over polarisations (1.5 across c and 0.00 along c). That is summed over the 2 transitions within about 0.03 eV of the lowest. The first transition at that point whose mean Kane energy is 1 eV or more lies 0.08 eV higher. But absorption is strong just above that gap, so the transition across the least direct gap doesn't describe the edge.", "Some polarisation reaches 1 per μm at 5.04 eV, and at 5.13 eV all of them do, a spread of 0.09 eV. By axis, it is first reached at 5.04 eV across c and 5.13 eV along c.", "Up to 12 eV, the mean ε₂, smoothed by 0.1 eV, has peaks of 3.6 at 5.1 eV, 4.5 at 6.6 eV and 6.1 at 7.8 eV.", "Spin–orbit coupling, which is left out, narrows the least direct gap by 0.46 eV, and may move the onsets by as much."]}, "run_times": {"this_property": ["HSE06 single point with band energies (18 atoms, 12 k-points, bands at 5 k-points): 19 s on 16 vCPUs (AMD EPYC).", "r²SCAN+rVV10 single point with independent-particle optics (18 atoms, 48 k-points, 186 bands, k·p interpolation between the k-points): 34 s on 4 vCPUs (AMD EPYC).", "r²SCAN+rVV10 single point with independent-particle optics (18 atoms, 48 k-points, 1 k-point for the optics, 58 empty bands): 19 s on 4 vCPUs (AMD EPYC).", "Together these used 8.6 vCPU-minutes."]}}